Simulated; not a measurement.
{"formula": "C14H16N6O2", "space_group": "Cc", "property": "spin–orbit splittings at the band edges", "method": {"name": "r²SCAN with spin–orbit coupling", "program": "dft", "known_error": "In our tests on 11 semiconductors with no atom heavier than tellurium, r²SCAN's split-off energies were typically 5% under the measured ones (in Carrier and Wei, arXiv:cond-mat/0403409), while its gaps are usually too narrow, and its spin splittings have had only one test against measurement (Sakano et al., arXiv:1205.3005)."}, "notes": ["The bands, and so the gap, were made self-consistent with spin–orbit coupling, with no atom moved.", "The remaining notes are on the crystal's structure and ground state.", "In a crystal of molecules, the gap in r²SCAN+rVV10 was typically 35 to 45% narrower than by G₀W₀ in our tests."], "values": {"r²SCAN_gap_without_the_coupling_eV": 2.72, "r²SCAN_gap_with_the_coupling_eV": 2.72, "valence_top_at": "Γ", "conduction_bottom_at": "Γ", "valence_spin_splitting_meV": 0, "valence_spin_splitting_coefficient_α_eV_Å": "under 0.05", "conduction_spin_splitting_meV": 0, "conduction_spin_splitting_coefficient_α_eV_Å": "under 0.05"}, "structure": {"cell": {"a": 24.484, "b": 7.435, "c": 8.117, "beta": 106.93}, "sites": [["C", "4a", 0, 0.0245, 0], ["C", "4a", 0.0283, 0.3751, 0.4935], ["C", "4a", 0.0513, 0.0508, 0.4638], ["C", "4a", 0.0963, 0.0315, 0.9232], ["C", "4a", 0.1321, 0.1082, 0.3994], ["C", "4a", 0.1868, 0.0997, 0.3554], ["C", "4a", 0.223, 0.3546, 0.9754], ["C", "4a", 0.2291, 0.3369, 0.8114], ["C", "4a", 0.2808, 0.2728, 0.7967], ["C", "4a", 0.3131, 0.247, 0.1043], ["C", "4a", 0.3234, 0.2271, 0.9443], ["C", "4a", 0.3513, 0.2652, 0.4339], ["C", "4a", 0.3565, 0.1961, 0.2666], ["C", "4a", 0.4724, 0.0978, 0.862], ["H", "4a", 0.0097, 0.1546, 0.0633], ["H", "4a", 0.1064, 0.4363, 0.3058], ["H", "4a", 0.1022, 0.1742, 0.9117], ["H", "4a", 0.1824, 0.0179, 0.2408], ["H", "4a", 0.1835, 0.4051, 0.9932], ["H", "4a", 0.201, 0.2336, 0.3314], ["H", "4a", 0.1941, 0.3715, 0.6996], ["H", "4a", 0.2202, 0.038, 0.46], ["H", "4a", 0.2879, 0.26, 0.6716], ["H", "4a", 0.3092, 0.3239, 0.4136], ["H", "4a", 0.3591, 0.1581, 0.5301], ["H", "4a", 0.3645, 0.1784, 0.9385], ["H", "4a", 0.3833, 0.3692, 0.486], ["H", "4a", 0.4461, 0.1002, 0.5058], ["H", "4a", 0.4654, 0.459, 0.3802], ["H", "4a", 0.4845, 0.4364, 0.0843], ["O", "4a", 0.099, 0.4575, 0.7208], ["O", "4a", 0.459, 0.1951, 0.7344], ["N", "4a", 0.0469, 0.4923, 0.6132], ["N", "4a", 0.0616, 0.2303, 0.4651], ["N", "4a", 0.1109, 0.2673, 0.4253], ["N", "4a", 0.2637, 0.3121, 0.1191], ["N", "4a", 0.3958, 0.0897, 0.2469], ["N", "4a", 0.4392, 0.0408, 0.387]], "relaxed_in": "r²SCAN+rVV10", "starting_structure": "a measured one from the Crystallography Open Database"}, "ground_state": {"method": "r²SCAN+rVV10", "program": "dft", "energy_above_hull_meV_per_atom": 278, "magnetic_order": "none"}, "notes_on_the_results": {"notes": ["Without the coupling, neither edge is a threefold level that lies clear of the other bands, so no split-off energy is given.", "Spins at the valence edge: the band's two branches lie within 1 meV of each other. Near Γ they have no splitting that is linear in k, or one with a coefficient under 0.05 eV Å.", "Spins at the conduction edge: the band's two branches lie within 1 meV of each other. Near Γ they have no splitting that is linear in k, or one with a coefficient under 0.05 eV Å."]}, "run_times": {"this_property": ["r²SCAN single point, 2 runs (76 atoms): 24 s (15 k-points) and 46 s (60 k-points) on 16 vCPUs (Intel Xeon).", "r²SCAN single point with band energies, 2 runs (76 atoms, 15 k-points): 13 s (bands at 5 k-points) and 89 s (bands at 51 k-points) on 16 vCPUs.", "r²SCAN+SOC single point with band energies (76 atoms, 15 k-points, with a search for the band edges over many further k-points): 6.3 min on 16 vCPUs (Intel Xeon).", "Together these used 2.4 vCPU-hours."]}}